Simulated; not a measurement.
{"formula": "PdTeSe", "space_group": "Pmn2_1", "property": "optical response and colour of a metal", "method": {"name": "r²SCAN", "program": "dft", "known_error": "In our tests on 21 metals, its reflectance near 633 nm missed the measured one by 4 percentage points in the median, but by 19 to 28 in copper, TiN and AuAl₂, and in an earlier test by 38 in VN."}, "notes": ["The spectrum is that of independent particles, without local fields or spin–orbit coupling. The free electrons' damping isn't calculated, but taken as 0.1 eV. The transitions between bands are smeared by 0.1 eV, and their lifetimes, which would smooth peaks and dips, are left out.", "A reflectance is a flat surface's at normal incidence, and the colour is that of its mirror reflection in daylight. They and ε are means over polarisations. The film is free-standing and has that mean ε, and the sunlight is AM1.5G. The sphere is far smaller than the wavelength, and a value for a range is a mean over photon energy.", "The lowest plasmon is taken as the first energy at which ε₁ rises through zero with an ε₂ under 2, or under 5 if that zero is sharp. The strongest peak of energy loss can lie far higher. Over 8 eV ε₁ often grazes zero, so the plasmon can be many eV wide, and another zero could have counted. Its energy hasn't been tested against measurement."], "caution": "The crystal's structure or ground state is in some doubt; see the notes after the results.", "values": {"unscreened_plasma_energy_of_free_electrons_eV": 3.66, "least_unscreened_plasma_energy_over_polarisations_eV": 2.82, "polarisation_of_plasmon_and_onset": "along a", "lowest_plasmon_eV": 17.9, "interband_onset_eV": null, "reflectance_percent": {"450 nm": 36, "550 nm": 49, "633 nm": 55, "650 nm": 55}, "permittivity_at_633_nm": {"ε1": -5.2, "ε2": 14}, "interband_ε2": {"0.5 eV": 71, "0.75 eV": 57, "1 eV": 30, "1.25 eV": 20, "1.5 eV": 19, "2 eV": 13, "3 eV": 8.7, "5 eV": 6.1}, "plasmonic_quality_−ε1/ε2_at_633_nm": 0.38, "colour_CIELAB": {"L*": 75, "a*": 2, "b*": 13, "C*": 13}, "sunlight_absorbed_by_an_opaque_piece_percent": 42, "daylight_through_a_10_nm_film_percent": 40, "width_of_hyperbolic_range_eV": 0.0, "absorption_of_a_small_sphere_in_water_um2_per_um3": {"400 to 700 nm": 25, "700 to 1350 nm": 7.1}, "mean_interband_ε2_from_800_to_2500_nm": 37}, "structure": {"cell": {"a": 4.019, "b": 5.236, "c": 6.659}, "sites": [["Pd", "2a", 0, 0.2411, 0], ["Te", "2a", 0, 0.4519, 0.379], ["Se", "2a", 0, 0.05, 0.6159]], "relaxed_in": "r²SCAN", "starting_structure": "a calculated one from the Alexandria database"}, "ground_state": {"method": "r²SCAN", "program": "dft", "energy_above_hull_meV_per_atom": 46, "magnetic_order": "none"}, "notes_on_the_results": {"notes": ["The free electrons' plasma energy is 3.66 eV (4.0 along a, 2.8 along b and 4.0 along c). The plasmon is given for light polarised along a, where the crystal conducts best. That polarisation's ε₁ first rises through zero at 2.47 eV, but with an ε₂ of 7.4 that is too damped to count as a plasmon. The lowest zero that is sharp, or has little loss, is the plasmon at 17.90 eV.", "Up to 8 eV, the mean ε₂ of the transitions between bands has a local peak of 6.2 at 7.0 eV. For light polarised along a, the ε₂ of the transitions between bands is already over 1 at 0.3 eV, the lowest energy that is looked at, so no onset is given. A clear window, in which it stays under 1 just above the plasmon, is looked for only where the plasmon lies under 5 eV.", "At 633 nm, by axis, ε is −2.5 + 10i along a, −9.5 + 20i along b and −3.5 + 11i along c. Depending on the polarisation, it reflects 48% along a, 64% along b and 51% along c, a contrast of 16 points.", "The absorption of a small sphere of it in water has no strong, clear peak between 0.5 and 5 eV, but rises to 63 μm² per μm³ by 5 eV. The sphere's plasmon needs ε₁ near −3.5 and a small ε₂.", "From 3.99 eV to 6.13 eV, ε₁ is negative for one polarisation and positive for another, and that is the widest of several such stretches. But to count as hyperbolic it has to be larger in size than ε₂ in both, and no such range is 0.05 eV wide. Within that stretch it comes nearest at 5.33 eV, where ε is 1.3 + 3.5i along a, −2.1 + 5.6i along b and 1.0 + 4.2i along c.", "The remaining notes are on the crystal's structure and ground state.", "Another structure of this formula, one from the Materials Project in space group P3m1, lies 39 meV per atom below the crystal."]}, "run_times": {"this_property": ["r²SCAN single point with independent-particle optics (6 atoms, 420 k-points, 210-point k-mesh for the optics, 102 bands, k·p interpolation between the k-points): 2.3 min on 4 vCPUs (Intel Xeon)."]}}